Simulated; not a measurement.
{"material": "amorphous Si₁O₁.₇₁N₀.₁₉ on monolayer MoS₂", "family": "amorphous insulators on monolayer channels", "design": {"channel": "MoS2", "host": "Si", "guest": null, "share": 0.4, "nitrogen": 0.1}, "what": "one periodic stack of amorphous Si₁O₁.₇₁N₀.₁₉ and monolayer MoS₂, with two interfaces", "formula": "Mo12H8N8O80S24Si44", "method": "A stack is periodic, with one perfect trigonal prismatic sheet of 12 formula units between the two faces of a film of the insulator. The film was melted and quenched alone by the learned potential PET-MAD, with every mass set to 25 u, and four hydrogens on each face, which extra anions balance (two H₂O in an oxide). Restraints kept it within 21 Å, the anions apart, and each hydrogen on an anion near its face. That potential, with D3's dispersion, laid the sheet on the film and set the stack's height. Then r²SCAN+rVV10 relaxed its atoms for up to about eight steps at Γ, and r²SCAN at one other k-point lined up the sheet and the film's middle by the potentials at their atoms. The insulator's edges are medians over 6 cells of the glass alone, which PET-MAD quenched and r²SCAN relaxed. They are from PBE0 with 1/ε∞ of exact exchange, in one snapshot of PET-MAD's zero-point and 300 K vibrations. The sheet is cut from the 2H crystal, as r²SCAN+rVV10 relaxes that. Its edges are the free sheet's in HSE06, each moved as spin–orbit coupling moves r²SCAN's. The code is our DFT code, but for the crystal, the spin–orbit shifts and the glass's ε∞, which are VASP's.", "check_against_measurements": {"summary": "This method failed its check, against 20 barriers for holes by photoemission on MoS₂ and WS₂ of one or more layers. A change of insulator was 1.31 eV off (root mean square), where 0.5 was allowed and predicting no change gives 1.28. The values were 1.0 eV off, and the worst, one each of TiO₂ and ZnO, 2.5 eV. Three changes of channel on silica were 0.95 eV off, against 0.57. Six conduction edges by internal photoemission were from 0.4 eV too low to 1.4 eV too high. These figures are from before hydrogen was tethered to the anions in the melt. The channel's gap, which the barrier for electrons subtracts, is unchecked, as are the density, the permittivity and the bonds.", "properties": {}}, "caveats": ["The barriers rest on the dipoles of the film's faces, which the potential and the assumed amount of hydrogen set, and the standard errors leave that out. The potential feels no long-range field, and nothing keeps a film unpolarised. So a stack's barriers are for the film's middle, between faces whose own can differ by 2 eV. An insulator that is grown on a sheet may meet it quite differently, and its screening of the sheet's gap isn't included.", "A stack has a gap if r²SCAN gives it over 0.3 eV at its one k-point. The others are averaged in, and the mean is unsound if they are the majority.", "By our own rule, a cell is partly crystallised if its cations' strongest Bragg peak is over half a perfect crystal's. Glassy ones have 0.15 to 0.4 of it, and some lie between.", "The hybrid's gaps of these glasses can miss those of real films by about 2 eV either way. Silica's is 9.9 eV against a measured 8.9 (Afanas'ev and Stesmans, 2000).", "The quick quench leaves defects in some films, such as molecules of water, or silicon with under four anions."], "against_photoemission": "This very pair wasn't compared. In the check's SiO₂ on monolayer MoS₂, the insulator's conduction edge over the channel's valence edge is 1.41 eV above one group's measured value. In the check's SiO₂ on multilayer MoS₂, the insulator's conduction edge over the channel's valence edge is 0.97 eV above one group's measured value. Nitrogen moves the valence edge, and this design may miss by another amount.", "this_stack": {"electron_barrier_ev": 2.723, "hole_barrier_ev": 3.735, "r2scan_gap_at_one_k_point_ev": 1.63}, "mean_of_all_stacks": {"electron_barrier_ev": 3.28, "hole_barrier_ev": 3.178, "percent_with_a_gap": 87.5}, "partly_crystallised": false, "strongest_bragg_peak_of_the_cations": 0.219, "closest_pair_across_without_hydrogen": {"atoms": "S–O", "angstrom": 2.92}, "hydrogens_on_no_anion": 0, "oxygens_with_two_or_more_hydrogens": 1, "silicons_with_under_four_anions": 1, "quench_ps": 13.8, "structure_from_learned_potential": {"lattice_angstrom": [[11.0, 0.0, 0.0], [-5.5, 9.526, 0.0], [0.0, 0.0, 27.76]], "sites_fractional": [["Mo", 0.1618, 0.6665, 0.0545], ["S", 0.8283, 0.3322, 0.999], ["S", 0.8289, 0.3325, 0.111], ["Mo", 0.3279, 0.9992, 0.0547], ["S", 0.9943, 0.666, 0.9985], ["S", 0.995, 0.6689, 0.1098], ["Mo", 0.1612, 0.1653, 0.0547], ["S", 0.8277, 0.8329, 0.9985], ["S", 0.8285, 0.8332, 0.1107], ["Mo", 0.3271, 0.4983, 0.0541], ["S", 0.9948, 0.1656, 0.9988], ["S", 0.9946, 0.1655, 0.1107], ["Mo", 0.4951, 0.8341, 0.0542], ["S", 0.1607, 0.4987, 0.9985], ["S", 0.1618, 0.4994, 0.1105], ["Mo", 0.4952, 0.3321, 0.0551], ["S", 0.1622, 0.0, 0.9985], ["S", 0.1611, 0.9992, 0.1105], ["Mo", 0.6623, 0.6661, 0.0548], ["S", 0.3285, 0.3315, 0.9988], ["S", 0.3277, 0.3329, 0.1106], ["Mo", 0.8277, 0.999, 0.0547], ["S", 0.4953, 0.6664, 0.9986], ["S", 0.4934, 0.6662, 0.1093], ["Mo", 0.6619, 0.1653, 0.055], ["S", 0.3282, 0.8336, 0.9985], ["S", 0.3285, 0.8332, 0.1105], ["Mo", 0.8285, 0.4991, 0.0552], ["S", 0.4956, 0.166, 0.9991], ["S", 0.4948, 0.1653, 0.111], ["Mo", 0.9947, 0.834, 0.0542], ["S", 0.6628, 0.4983, 0.9996], ["S", 0.6617, 0.4998, 0.1112], ["Mo", 0.9949, 0.332, 0.0548], ["S", 0.6622, 0.0003, 0.9986], ["S", 0.6613, 0.9987, 0.1107], ["O", 0.5206, 0.3841, 0.8224], ["O", 0.2877, 0.2191, 0.4356], ["O", 0.4474, 0.517, 0.7385], ["Si", 0.0005, 0.894, 0.4896], ["Si", 0.443, 0.9678, 0.806], ["Si", 0.0223, 0.8317, 0.7065], ["O", 0.5087, 0.4001, 0.668], ["O", 0.9841, 0.3802, 0.5274], ["O", 0.5638, 0.0433, 0.3507], ["O", 0.3252, 0.4263, 0.285], ["O", 0.5369, 0.2832, 0.4162], ["O", 0.0992, 0.334, 0.5997], ["Si", 0.3658, 0.5881, 0.2942], ["Si", 0.0908, 0.4219, 0.3301], ["Si", 0.5933, 0.633, 0.3594], ["O", 0.0906, 0.1515, 0.7039], ["O", 0.9335, 0.1785, 0.7773], ["Si", 0.5886, 0.7983, 0.6258], ["Si", 0.8534, 0.5385, 0.822], ["Si", 0.8131, 0.3566, 0.3882], ["Si", 0.0078, 0.6906, 0.2347], ["O", 0.775, 0.9634, 0.8355], ["Si", 0.9635, 0.8856, 0.284], ["O", 0.8541, 0.4842, 0.428], ["O", 0.0186, 0.6432, 0.8341], ["O", 0.9957, 0.8393, 0.3355], ["Si", 0.7547, 0.4578, 0.724], ["Si", 0.0002, 0.2115, 0.7277], ["O", 0.1515, 0.9675, 0.683], ["O", 0.5132, 0.6417, 0.4074], ["O", 0.2863, 0.0309, 0.5736], ["O", 0.7979, 0.7912, 0.2691], ["Si", 0.916, 0.8483, 0.3859], ["Si", 0.1471, 0.674, 0.6903], ["Si", 0.9507, 0.2703, 0.57], ["Si", 0.1234, 0.7417, 0.79], ["O", 0.1412, 0.6443, 0.7487], ["O", 0.0844, 0.2737, 0.3412], ["O", 0.5019, 0.2793, 0.5842], ["O", 0.55, 0.469, 0.3505], ["O", 0.4393, 0.183, 0.3295], ["O", 0.092, 0.6296, 0.2004], ["Si", 0.4435, 0.8554, 0.7093], ["O", 0.7102, 0.3548, 0.3462], ["O", 0.0163, 0.6984, 0.6794], ["O", 0.7167, 0.5771, 0.7194], ["Si", 0.5105, 0.6646, 0.7677], ["O", 0.0452, 0.8185, 0.7637], ["Si", 0.6477, 0.7818, 0.2618], ["O", 0.3414, 0.8373, 0.5355], ["O", 0.4216, 0.7348, 0.7482], ["O", 0.5852, 0.6843, 0.2136], ["O", 0.9982, 0.0473, 0.2879], ["O", 0.7483, 0.3732, 0.8397], ["O", 0.8966, 0.8665, 0.5379], ["N", 0.0009, 0.3265, 0.6878], ["O", 0.3812, 0.7839, 0.4049], ["Si", 0.3945, 0.7252, 0.5327], ["Si", 0.144, 0.5833, 0.2498], ["Si", 0.2639, 0.7356, 0.3623], ["Si", 0.1983, 0.2229, 0.4811], ["O", 0.4891, 0.1585, 0.67], ["Si", 0.1311, 0.461, 0.4973], ["O", 0.5629, 0.5276, 0.9027], ["O", 0.6532, 0.9252, 0.4141], ["O", 0.2801, 0.2034, 0.6378], ["O", 0.7235, 0.1648, 0.6956], ["O", 0.3446, 0.0209, 0.4038], ["O", 0.0143, 0.0305, 0.6161], ["Si", 0.2812, 0.9403, 0.5251], ["O", 0.5191, 0.6274, 0.8233], ["Si", 0.1431, 0.4227, 0.6486], ["Si", 0.5765, 0.1479, 0.7142], ["Si", 0.5937, 0.2907, 0.8144], ["N", 0.5916, 0.6697, 0.6606], ["N", 0.9341, 0.807, 0.4404], ["O", 0.4969, 0.7627, 0.4867], ["Si", 0.512, 0.7783, 0.4285], ["Si", 0.4449, 0.2552, 0.6389], ["Si", 0.4112, 0.0296, 0.3506], ["O", 0.9634, 0.0179, 0.383], ["O", 0.6569, 0.9306, 0.2519], ["O", 0.7985, 0.4151, 0.675], ["N", 0.4909, 0.9995, 0.7455], ["O", 0.3012, 0.2697, 0.5293], ["O", 0.0431, 0.8529, 0.2402], ["Si", 0.5544, 0.3263, 0.359], ["O", 0.1553, 0.341, 0.4736], ["O", 0.0763, 0.6601, 0.2829], ["Si", 0.6971, 0.0595, 0.3796], ["O", 0.7547, 0.743, 0.3668], ["O", 0.2732, 0.8634, 0.8103], ["O", 0.7438, 0.8982, 0.606], ["O", 0.8985, 0.1134, 0.5525], ["N", 0.5382, 0.6892, 0.3094], ["O", 0.5155, 0.9001, 0.8367], ["O", 0.0722, 0.0673, 0.4897], ["Si", 0.7202, 0.7206, 0.7037], ["O", 0.5524, 0.886, 0.6658], ["O", 0.4764, 0.7353, 0.5829], ["O", 0.8438, 0.5911, 0.2215], ["O", 0.3005, 0.4615, 0.6613], ["N", 0.3986, 0.101, 0.4959], ["O", 0.2973, 0.8132, 0.683], ["Si", 0.9695, 0.11, 0.3373], ["Si", 0.378, 0.1836, 0.5455], ["N", 0.2498, 0.5815, 0.3376], ["O", 0.7595, 0.2021, 0.4114], ["Si", 0.0214, 0.5589, 0.4134], ["O", 0.6234, 0.2968, 0.7503], ["O", 0.2637, 0.5662, 0.5307], ["Si", 0.1305, 0.0864, 0.6569], ["O", 0.7599, 0.6132, 0.8327], ["O", 0.1232, 0.857, 0.5067], ["O", 0.3133, 0.6423, 0.2465], ["Si", 0.3927, 0.1551, 0.4387], ["O", 0.8682, 0.5071, 0.7655], ["O", 0.064, 0.4232, 0.271], ["O", 0.3134, 0.8742, 0.3274], ["O", 0.1203, 0.7074, 0.3881], ["O", 0.6727, 0.7718, 0.7513], ["O", 0.1389, 0.567, 0.6494], ["O", 0.8085, 0.0853, 0.3362], ["O", 0.493, 0.1289, 0.8251], ["O", 0.8808, 0.836, 0.6935], ["Si", 0.5913, 0.5426, 0.846], ["Si", 0.4562, 0.5096, 0.68], ["Si", 0.8896, 0.9727, 0.5757], ["O", 0.1143, 0.5563, 0.4579], ["Si", 0.8423, 0.2954, 0.6647], ["O", 0.837, 0.272, 0.6077], ["N", 0.9818, 0.4324, 0.3695], ["H", 0.3796, 0.4053, 0.2632], ["H", 0.5087, 0.6868, 0.1977], ["H", 0.785, 0.6308, 0.2289], ["H", 0.6946, 0.0002, 0.2772], ["H", 0.8379, 0.0466, 0.8161], ["H", 0.5465, 0.5941, 0.9202], ["H", 0.775, 0.8873, 0.8184], ["H", 0.6193, 0.9331, 0.8368]]}, "structure_after_r2scan": {"lattice_angstrom": [[11.0, 0.0, 0.0], [-5.5, 9.526, 0.0], [0.0, 0.0, 27.76]], "sites_fractional": [["Mo", 0.1568, 0.6543, 0.05], ["S", 0.8233, 0.3208, 0.9942], ["S", 0.8235, 0.32, 0.1069], ["Mo", 0.323, 0.9871, 0.0499], ["S", 0.9892, 0.653, 0.9937], ["S", 0.9905, 0.6561, 0.1057], ["Mo", 0.1565, 0.1539, 0.0499], ["S", 0.8223, 0.8204, 0.9933], ["S", 0.8236, 0.8207, 0.1063], ["Mo", 0.3224, 0.4864, 0.0497], ["S", 0.9897, 0.1539, 0.9938], ["S", 0.9896, 0.1532, 0.1063], ["Mo", 0.4897, 0.8212, 0.0496], ["S", 0.1557, 0.4869, 0.9937], ["S", 0.157, 0.4876, 0.1063], ["Mo", 0.4901, 0.3205, 0.0506], ["S", 0.1568, 0.9877, 0.9935], ["S", 0.1561, 0.9869, 0.1061], ["Mo", 0.6573, 0.6537, 0.0502], ["S", 0.3238, 0.3201, 0.9938], ["S", 0.3225, 0.3206, 0.1064], ["Mo", 0.8227, 0.9869, 0.0499], ["S", 0.4904, 0.6538, 0.9938], ["S", 0.4888, 0.6535, 0.1055], ["Mo", 0.6567, 0.1537, 0.0503], ["S", 0.3228, 0.8209, 0.9935], ["S", 0.3235, 0.8207, 0.1063], ["Mo", 0.8238, 0.4872, 0.0509], ["S", 0.4904, 0.1545, 0.994], ["S", 0.4895, 0.1532, 0.1065], ["Mo", 0.9895, 0.821, 0.0494], ["S", 0.6587, 0.4861, 0.9952], ["S", 0.6567, 0.4877, 0.1072], ["Mo", 0.9898, 0.3204, 0.0502], ["S", 0.6567, 0.988, 0.9936], ["S", 0.656, 0.9864, 0.1064], ["O", 0.5212, 0.3873, 0.8211], ["O", 0.2887, 0.2204, 0.436], ["O", 0.4511, 0.5234, 0.7395], ["Si", 0.0021, 0.8958, 0.4897], ["Si", 0.443, 0.9701, 0.8057], ["Si", 0.0231, 0.8342, 0.7063], ["O", 0.5087, 0.4034, 0.669], ["O", 0.9887, 0.3849, 0.5288], ["O", 0.5675, 0.0479, 0.3514], ["O", 0.3285, 0.4322, 0.2798], ["O", 0.5393, 0.2872, 0.4176], ["O", 0.0999, 0.3325, 0.6015], ["Si", 0.3683, 0.59, 0.2946], ["Si", 0.0941, 0.4254, 0.3308], ["Si", 0.5959, 0.6365, 0.3593], ["O", 0.0895, 0.1512, 0.7029], ["O", 0.9199, 0.159, 0.7756], ["Si", 0.5898, 0.8017, 0.6258], ["Si", 0.8525, 0.5414, 0.8229], ["Si", 0.8155, 0.3603, 0.3891], ["Si", 0.0112, 0.6946, 0.2349], ["O", 0.777, 0.0056, 0.8516], ["Si", 0.9673, 0.8896, 0.2844], ["O", 0.8577, 0.4882, 0.4288], ["O", 0.018, 0.6458, 0.8343], ["O", 0.9994, 0.8429, 0.3359], ["Si", 0.7548, 0.4616, 0.7243], ["Si", 0.9934, 0.2033, 0.7272], ["O", 0.1525, 0.9689, 0.6823], ["O", 0.516, 0.6455, 0.4076], ["O", 0.2911, 0.035, 0.575], ["O", 0.802, 0.7958, 0.2694], ["Si", 0.9189, 0.8503, 0.3862], ["Si", 0.1458, 0.6744, 0.6907], ["Si", 0.953, 0.2731, 0.5708], ["Si", 0.1234, 0.7435, 0.7903], ["O", 0.1397, 0.6447, 0.7491], ["O", 0.0906, 0.278, 0.3421], ["O", 0.5039, 0.285, 0.5844], ["O", 0.5469, 0.4692, 0.3509], ["O", 0.4399, 0.1862, 0.3311], ["O", 0.0955, 0.634, 0.2007], ["Si", 0.4437, 0.8579, 0.7093], ["O", 0.7121, 0.359, 0.3473], ["O", 0.016, 0.7, 0.6797], ["O", 0.7162, 0.5803, 0.7199], ["Si", 0.5142, 0.6717, 0.7685], ["O", 0.048, 0.822, 0.7633], ["Si", 0.6522, 0.788, 0.2621], ["O", 0.3429, 0.8399, 0.5364], ["O", 0.4233, 0.7394, 0.7487], ["O", 0.5949, 0.7009, 0.2118], ["O", 0.003, 0.0518, 0.2889], ["O", 0.7481, 0.3753, 0.8398], ["O", 0.8962, 0.8679, 0.5378], ["N", 0.9991, 0.3257, 0.6895], ["O", 0.3835, 0.7879, 0.4059], ["Si", 0.3965, 0.7283, 0.5326], ["Si", 0.146, 0.5864, 0.2499], ["Si", 0.2671, 0.7389, 0.3628], ["Si", 0.1994, 0.2241, 0.4814], ["O", 0.4899, 0.163, 0.6698], ["Si", 0.1338, 0.4639, 0.4975], ["O", 0.5555, 0.522, 0.9023], ["O", 0.6566, 0.9291, 0.4145], ["O", 0.2813, 0.2076, 0.6383], ["O", 0.7224, 0.1671, 0.6956], ["O", 0.3486, 0.0234, 0.4048], ["O", 0.0159, 0.0316, 0.6153], ["Si", 0.2834, 0.9437, 0.5262], ["O", 0.5216, 0.6329, 0.8239], ["Si", 0.142, 0.4219, 0.6502], ["Si", 0.5758, 0.1511, 0.714], ["Si", 0.5936, 0.2931, 0.8146], ["N", 0.592, 0.6732, 0.6609], ["N", 0.9382, 0.8092, 0.4406], ["O", 0.4999, 0.767, 0.4871], ["Si", 0.515, 0.7821, 0.4286], ["Si", 0.4461, 0.2601, 0.6389], ["Si", 0.4141, 0.0324, 0.3513], ["O", 0.9654, 0.0201, 0.3838], ["O", 0.6633, 0.9388, 0.2552], ["O", 0.8005, 0.4191, 0.6757], ["N", 0.4881, 0.0024, 0.745], ["O", 0.3012, 0.2709, 0.5299], ["O", 0.0481, 0.8574, 0.2409], ["Si", 0.5563, 0.3292, 0.3602], ["O", 0.1559, 0.3422, 0.4742], ["O", 0.0776, 0.6623, 0.2833], ["Si", 0.7007, 0.0648, 0.3806], ["O", 0.7577, 0.7429, 0.3669], ["O", 0.2738, 0.8641, 0.8104], ["O", 0.746, 0.9017, 0.6068], ["O", 0.8986, 0.116, 0.553], ["N", 0.5412, 0.692, 0.3094], ["O", 0.5179, 0.9022, 0.8346], ["O", 0.0728, 0.0693, 0.4905], ["Si", 0.7211, 0.7247, 0.7041], ["O", 0.5532, 0.8896, 0.6658], ["O", 0.4773, 0.7383, 0.5833], ["O", 0.8478, 0.5957, 0.2209], ["O", 0.3001, 0.4645, 0.6635], ["N", 0.3998, 0.1037, 0.4967], ["O", 0.2966, 0.8123, 0.683], ["Si", 0.9738, 0.114, 0.3383], ["Si", 0.3802, 0.187, 0.546], ["N", 0.2528, 0.5851, 0.3386], ["O", 0.7602, 0.2062, 0.413], ["Si", 0.0241, 0.5623, 0.4136], ["O", 0.6241, 0.2998, 0.7503], ["O", 0.2665, 0.5686, 0.531], ["Si", 0.1319, 0.0876, 0.6561], ["O", 0.7589, 0.6154, 0.8343], ["O", 0.1246, 0.8607, 0.5089], ["O", 0.3152, 0.6447, 0.2474], ["Si", 0.3949, 0.1576, 0.4392], ["O", 0.8667, 0.5112, 0.7662], ["O", 0.0663, 0.4264, 0.2718], ["O", 0.3168, 0.8777, 0.3279], ["O", 0.1232, 0.711, 0.3886], ["O", 0.6753, 0.7785, 0.7514], ["O", 0.1344, 0.5643, 0.6504], ["O", 0.8139, 0.0927, 0.3376], ["O", 0.4926, 0.1314, 0.8248], ["O", 0.8818, 0.839, 0.6935], ["Si", 0.5891, 0.5436, 0.8464], ["Si", 0.4573, 0.5138, 0.6811], ["Si", 0.8903, 0.9747, 0.5753], ["O", 0.1174, 0.559, 0.4581], ["Si", 0.8427, 0.2984, 0.6655], ["O", 0.8399, 0.2759, 0.6086], ["N", 0.9837, 0.4349, 0.37], ["H", 0.3533, 0.3751, 0.299], ["H", 0.5001, 0.6754, 0.203], ["H", 0.7874, 0.634, 0.2276], ["H", 0.7046, 0.0077, 0.2807], ["H", 0.8353, 0.0576, 0.8235], ["H", 0.5336, 0.5814, 0.922], ["H", 0.7977, 0.9318, 0.8583], ["H", 0.6228, 0.9474, 0.8414]]}, "definitions": "The barrier for holes is the channel's valence edge less the insulator's, and that for electrons is the insulator's conduction edge less the channel's. By our own rule, the glass's valence edge passes over one filled level for every 20 anions, which in oxides usually puts it 0.2 to 0.7 eV under the highest, and with nitrogen can put it further. Its conduction edge passes over up to as many empty levels that are spread over fewer than ten atoms.", "run_times": ["r²SCAN and HSE06 on the channel in our DFT code, 2 runs (3 to 12 atoms): 8 to 30 s each on 16 vCPUs (AMD EPYC, Intel Xeon).", "melt, quench and vibrations of the glass with PET-MAD, 6 runs (119 atoms): 1,652 to 2,579 s each on 4 vCPUs (AMD EPYC).", "r²SCAN relaxation of the glass in our DFT code, 6 runs (119 atoms): 101 to 241 s each on 16 vCPUs (AMD EPYC, Intel Xeon).", "levels of the glass in our DFT code, once with HSE06 and twice with dielectric-dependent PBE0, 6 runs (119 atoms): 208 to 285 s each on 16 vCPUs (AMD EPYC).", "melt and quench of the film with PET-MAD, 16 runs (140 atoms): 854 to 2,602 s each on 4 vCPUs (AMD EPYC, Intel Xeon).", "relaxation of the sheet on the film with PET-MAD and D3, 16 runs (176 atoms): 262 to 558 s each on 4 vCPUs (Intel Xeon).", "r²SCAN+rVV10 relaxation of the stack in our DFT code, 16 runs (176 atoms): 67 to 221 s each on 16 vCPUs (AMD EPYC, Intel Xeon)."]}